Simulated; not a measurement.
{"formula": "Ho3InN", "space_group": "Pm-3m", "property": "plasma frequency and Fermi velocity", "method": {"name": "r²SCAN", "program": "Our DFT code and BoltzTraP2 26.3.1", "known_error": "In our tests on 28 metals, its plasma frequencies missed the measured ones by 13% in the median and were mostly too high, most of all in the magnets Fe and FeSn, at 1.7 and 2.6 times the measured."}, "notes": ["BoltzTraP2 interpolated the bands from 85 irreducible k-points. The sums over the Fermi surface are at 300 K, without spin–orbit coupling. The plasma frequency is Drude's, unscreened. All electrons are taken to have one mean free path λ, which isn't calculated. Correlations that make electrons heavier are left out.", "The remaining notes are on the crystal's structure and ground state.", "Ho is calculated as trivalent, with its 4f electrons held in the core, so their moment and levels are left out. Its PAW file is pslibrary's, regenerated with an added f projector that was set by agreement with VASP."], "structure": {"cell": {"a": 4.76}, "sites": [["Ho", "3c", 0, 0.5, 0.5], ["In", "1a", 0, 0, 0], ["N", "1b", 0.5, 0.5, 0.5]], "relaxed_in": "r²SCAN", "starting_structure": "a measured one from the Crystallography Open Database"}, "values": {"plasma_frequency_eV": 3.31, "rms_fermi_velocity_1e5_m_per_s": 5.02, "resistivity_times_mean_free_path_1e-16_ohm_m2": 22.5}, "ground_state": {"method": "r²SCAN", "program": "our DFT code", "energy_above_hull_meV_per_atom": 0, "magnetic_order_without_4f_moments": "none"}, "notes_on_the_results": {"notes": ["On their own k-mesh, these sums have 0.36 states per eV and atom at the Fermi level."]}, "run_times": {"this_property": ["Our DFT code, r²SCAN single point with band energies, 3 runs (5 atoms, 500 k-points): from 8 s (bands at 40 k-points) to 14 s (bands at 320 k-points) on 4 vCPUs (AMD EPYC), summing to 31 s.", "BoltzTraP2, band interpolation and Boltzmann transport, 2 runs (5 atoms, 2 bands): 3 s (40 irreducible k-points) and 3 s (85 irreducible k-points) on 4 vCPUs (AMD EPYC).", "Together these used 2.5 vCPU-minutes."]}}